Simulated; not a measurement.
{"formula": "FeAm3O6", "space_group": "Cmc2_1", "property": "refractive index and optical absorption", "method": {"name": "r²SCAN+U by independent particles, moved to HSE06's gap, without excitons, local fields, phonons or spin–orbit coupling", "program": "dft", "known_error": "In our test on PbTe, whose gap spin–orbit coupling nearly closes, this method falsely made it a solar cell of 28% efficiency."}, "notes": ["Spin–orbit coupling, which is left out, splits a partly filled f shell, and may change the gap and this spectrum markedly.", "HSE06 can hold up moments and open a false gap in a compound that is really a metal, as many with one d electron or a mixed valence are.", "The onsets share the error of HSE06's gap. We have no test on such magnets, and in our tests on four magnetic dioxides of actinides HSE06 missed the measured gap by 0.3 eV on average.", "Coordinates of k are in the reciprocal axes of the conventional cell.", "The remaining notes are on the crystal's structure and ground state.", "Nearly all the compounds of Am from which the hull is built are copies of like elements' compounds, so a missing competing phase is likelier than usual.", "A partly filled 5f shell has several states in r²SCAN, and a calculation can end in one that is up to 0.1 eV per atom above the lowest, with another gap and another ranking of the magnetic orders. In our tests against measurement, r²SCAN bound trivalent americium too weakly, by about 0.8 eV for each Am atom, and tetravalent by 0.4. So it can make americium divalent where it really isn't.", "The ground state's moments on americium are the spins alone, without the orbital moments that spin–orbit coupling brings. In trivalent americium, the usual kind, the orbital moment cancels the spin, so americium may really have no moment.", "r²SCAN puts the filled 5f levels of americium too high and the empty ones too low, so the real gap may be much wider than r²SCAN's, as it was by 1.5 to 2 eV in our tests of three dioxides.", "With spin–orbit coupling a gap in r²SCAN+U is usually too narrow, so it needn't be nearer the real one than the gap without.", "r²SCAN+U can choose the wrong magnetic order, or give one to a crystal that really has none."], "caution": "Some of these results are doubtful; see the notes after them.", "structure": {"cell": {"a": 9.094, "b": 11.468, "c": 5.546}, "sites": [["Fe", "4a", 0, 0.1908, 0], ["Am", "4a", 0, 0.3927, 0.4244], ["Am", "8b", 0.192, 0.1064, 0.4621], ["O", "4a", 0, 0.0403, 0.1435], ["O", "4a", 0, 0.2148, 0.6627], ["O", "8b", 0.1542, 0.264, 0.1798], ["O", "8b", 0.1597, 0.4841, 0.6938]], "relaxed_in": "r²SCAN+U (U = 2.5 eV on Fe)", "starting_structure": "a guess, made by putting other elements into another crystal's structure, with its cell estimated from like compounds, by learned potentials and a fit to DFT's volumes"}, "values": {"refractive_index_at_long_wavelengths": 2.47, "electronic_permittivity": 6.09, "refractive_index_at_589_nm": 3.01, "refractive_index_at_589_nm_by_polarisation": {"along a": 3.04, "along b": 2.89, "along c": 3.09}, "birefringence_at_long_wavelengths": 0.096, "birefringence_at_589_nm": 0.203, "abbe_number": null, "onset_of_direct_absorption_at_1_per_μm_eV": 2.22, "onset_above_band_gap_eV": 0.06, "onset_of_direct_absorption_at_10_per_μm_eV": 2.32, "direct_absorption_at_589_nm_per_μm": 0, "efficiency_of_an_ideal_solar_cell_0.5_μm_thick_by_direct_absorption_percent": 17.9}, "ground_state": {"method": "r²SCAN+U", "program": "dft", "energy_above_hull_meV_per_atom": 7, "magnetic_order": "ferrimagnetic"}, "notes_on_the_results": {"notes": ["Spin–orbit coupling takes much of r²SCAN+U's gap, so this spectrum, which lacks it, may be far from the real one.", "Every transition is moved up by 1.90 eV, which makes the least direct gap 2.16 eV, as in HSE06. That is also its band gap.", "The transition across r²SCAN+U's least direct gap, at the zone-boundary point k = (0, 1, 0), is forbidden or nearly so: its Kane energy 2|p|²/m is under 0.01 eV. No transition at that point up to 3.0 eV higher has a mean Kane energy of 1 eV.", "The polarisations' onsets lie close together: their spread, from where one reaches 1 per μm to where all do, is 0.06 eV.", "Up to 9 eV, the mean ε₂, smoothed by 0.1 eV, has a peak of 7.4 at 2.6 eV.", "The mean index rises by 0.3363 from 656 to 486 nm, for an Abbe number of 6.0, which doesn't count, since the crystal absorbs at or near those wavelengths.", "Sunlight (AM1.5G) offers 11.2 mA/cm² above the band gap of 2.16 eV, of which a film 500 nm thick on a mirror, with no reflection at its front, absorbs 10.5. With only the radiative loss of a perfect absorber with that gap, a film's efficiency would be 17.9%. That is as uncertain as the absorption near the edge.", "The shift exceeds the gap that it corrects, so the strength of the absorption near the edge is uncertain. Where that absorption is strong, the index is uncertain too, even at long wavelengths. In a magnet one shift for all transitions is crude, and those within an ion's own shell, which colour many such crystals, are missing. With Am, spin–orbit coupling could lower the edge by anything from almost nothing to about 1.2 eV, and no value from this spectrum is corrected for that. If p, d or f levels of Am form a band edge, spin–orbit coupling mixes them, which can brighten a weak or forbidden transition, though not one that parity forbids. r²SCAN+U misplaces the f levels of Am, so the transitions from or to them are unreliable.", "The remaining notes are on the crystal's structure and ground state.", "The lowest calculated mixture of competing phases rests on the fitted energy of Fe, with which that metal's compounds are usually off by 0.1 eV for each of its atoms, and seldom by over 0.3. Alloys and other metal-rich compounds of Fe are left out in r²SCAN+U, and one of them might lower the mixture."]}, "run_times": {"this_property": ["HSE06 single point with band energies, 2 runs (20 atoms, 36 k-points, bands at 5 k-points, spin-polarised): 12 min each on 16 vCPUs (Intel Xeon).", "PBEsol+U single point, 2 runs (20 atoms, 8 k-points, spin-polarised): 25 to 38 s each on 4 vCPUs (Intel Xeon).", "PBEsol+U search for the lowest filling of the orbitals (20 atoms, 8 k-points, spin-polarised, light settings): 2.9 min on 4 vCPUs (Intel Xeon).", "r²SCAN+U single point with independent-particle optics, 2 runs (20 atoms, 128 k-points, spin-polarised): 4.0 min (1 k-point for the optics, 106 empty bands) and 24 min (144 empty bands, k·p interpolation between the k-points) on 16 vCPUs (Intel Xeon).", "Together these used 14 vCPU-hours."]}}